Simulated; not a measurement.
{"formula": "GdFe3(BO3)4", "space_group": "R32", "property": "the elastic constants, and the bulk, shear and Young's moduli", "method": {"name": "small strains, starting from the crystal as relaxed in optB88-vdW", "program": "VASP 6.6.1", "run_in": "optB88-vdW", "as_run": ["VASP strained the relaxed crystal, in optB88-vdW."], "in_general": "The cell is strained slightly along each independent direction, its atoms are relaxed, and the elastic constants are read from the stresses, in the ground state's own method and magnetic order. The moduli are Hill's means for a dense polycrystal at 0 K. They say how a perfect crystal gives at first, and nothing of when it yields or breaks. Our DFT code, VASP or ABINIT gives the forces and stresses, and our own scripts fit the constants to them. Outside our DFT code they also relax the atoms, and they correct VASP's stress for its cutoff."}, "notes": ["VASP strained the relaxed crystal, in optB88-vdW."], "values": {"bulk_modulus_in_GPa": null, "shear_modulus_in_GPa": null, "Young's_modulus_in_GPa": null}, "structure": {"cell": {"a": 9.623, "c": 7.615}, "sites": [["Gd", "3a", 0, 0, 0], ["Fe", "9d", 0.5484, 0, 0], ["B", "3b", 0, 0, 0.5], ["B", "9e", 0.4493, 0, 0.5], ["O", "9e", 0.5927, 0, 0.5], ["O", "9e", 0.8562, 0, 0.5], ["O", "18f", 0.0235, 0.2108, 0.1825]], "relaxed_in": "optB88-vdW", "starting_structure": "a measured one from the Crystallography Open Database"}, "notes_on_the_results": {"notes": ["Stiffness: no result. A strained cell's calculation didn't finish."]}, "run_times": {"this_calculation": ["The learned potential PET-OMat, finite-difference Hessian to precondition DFT's relaxation, 3 runs (40 atoms): 17 s each on 4 vCPUs (AMD EPYC), summing to 51 s.", "VASP, optB88-vdW relaxation in a fixed cell for the elastic constants, unfinished (40 atoms, 175 k-points, spin-polarised): 5.0 h on 32 vCPUs (AMD EPYC).", "Together these used 160 vCPU-hours."]}}